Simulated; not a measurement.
{"formula": "Ru2Ge3", "space_group": "P-4c2", "property": "relaxed structure and ground state", "method": {"name": "BEEF-vdW", "program": "VASP 6.6.1", "in_general": "The crystal is relaxed with density functional theory in VASP, a plane-wave PAW code, using BEEF-vdW, a nonlocal van der Waals functional that was trained on molecules, solids and surfaces, with spin. DFT starts from a learned potential's guess (PET-MAD or PET-OMat) where that lies near the starting structure, and from the starting structure too where the guess goes far. A few collinear magnetic orders are tried wherever a moment survives, and the relaxation keeps the starting symmetry unless such an order lowers it. All this is at 0 K, for perfectly ordered crystals, without zero-point energy, spin–orbit coupling or a Hubbard U. VASP gives the energies, forces and stresses, and our own optimiser moves the atoms and the cell, with the stress corrected for the finite cutoff."}, "values": {"volume_Å3_per_atom": 15.81, "density_g_per_cm3": 8.82, "formation_energy_eV_per_atom": -0.287, "band_gap_eV": 0.37, "least_direct_gap_eV": 0.37, "magnetic_order": "none"}, "structure": {"cell": {"a": 5.804, "c": 9.388}, "sites": [["Ru", "2a", 0, 0, 0.25], ["Ru", "2d", 0.5, 0.5, 0], ["Ru", "4i", 0, 0.5, 0.1238], ["Ge", "4e", 0.3267, 0.3267, 0.25], ["Ge", "8j", 0.1512, 0.282, 0.9147]], "relaxed_in": "BEEF-vdW", "starting_structure": "a calculated one from the Materials Project", "before_relaxation": {"space_group": "P-4c2", "cell": {"a": 5.739, "c": 9.28}, "sites": [["Ru", "2a", 0, 0, 0.25], ["Ru", "2d", 0.5, 0.5, 0], ["Ru", "4i", 0, 0.5, 0.1235], ["Ge", "4e", 0.3267, 0.3267, 0.25], ["Ge", "8j", 0.1515, 0.2824, 0.9144]]}}, "notes_on_the_results": {"notes": ["Relaxed Ru₂Ge₃: space group P-4c2, 20 atoms in the primitive cell, 15.81 Å³ per atom, 8.82 g/cm³", "Neighbours: Ru1 has 6 Ge (4 at 2.42 and 2 at 2.68 Å) and 4 Ru at 3.13 Å. Ru2 has 8 Ge (4 at 2.52 and 4 at 2.74 Å) and 4 Ru at 3.13 Å. Ru3 has 8 Ge (6 at 2.45 to 2.63 and 2 at 3.14 Å) and 4 Ru at 3.13 Å. Ge1 has 5 Ru (2 at 2.45, 1 at 2.68 and 2 at 2.74 Å) and 3 Ge (1 at 2.84 and 2 at 2.93 Å). Ge2 has 5 Ru (4 at 2.42 to 2.63 and 1 at 3.14 Å) and 4 Ge (1 at 2.93 and 3 at 3.08 Å).", "Formation energy: −0.287 eV per atom, from hcp Ru (space group P6_3/mmc) and Ge (space group Fd-3m).", "Magnetism: no moments survive from a start with parallel spins.", "Band gap (BEEF-vdW): 0.37 eV, direct, at Γ."]}, "run_times": {"this_calculation": ["VASP, BEEF-vdW single point, 2 runs (20 atoms): 99 s (16 k-points, spin-polarised, light settings) and 3.3 min (64 k-points) on 32 vCPUs (AMD EPYC).", "The learned potential PET-OMat, finite-difference Hessian to precondition DFT's relaxation (20 atoms): 12 s on 4 vCPUs (AMD EPYC).", "VASP, BEEF-vdW relaxation (20 atoms, 36 k-points, 4 steps): 5.7 min on 32 vCPUs (AMD EPYC).", "VASP, BEEF-vdW single point with band energies (20 atoms, 64 k-points, bands at 75 k-points): 5.9 min on 32 vCPUs (AMD EPYC).", "Together these used 8.8 vCPU-hours."]}}